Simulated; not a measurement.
{"formula": "Ta2RhGa3", "space_group": "P6_3/mmc", "property": "relaxed structure and formation energy", "method": {"name": "r²SCAN", "program": "dft", "known_error": "On alloys and other crystals with few anions or none in our tests, it missed measured formation enthalpies by 0.05 eV per atom and volumes by 1.5% on average. Its competing phases and elements may have used any of our builds. Put on one zero, their energies agreed within 0.13 meV per atom in nine of ten, but about one magnetic run in fifty ended in another state."}, "notes": ["A learned potential took the relaxation's first steps, and DFT finished it. No distortion of lower symmetry was looked for, except any that an order of spins or orbitals brings, so the crystal may be unstable against one.", "The values with spin–orbit coupling rest on a further run, with no atom moved. All the others leave it out.", "The hull is built from a list of measured and predicted phases of these elements, in the same method. Most of those were relaxed by a learned potential and then loosely by DFT, which in a few left the potential's cell as it was.", "In our tests the cohesive energies of 22 transition metals missed by 0.4 eV per atom on average, and a compound carries its elements' errors in proportion.", "The states at the Fermi level are averaged over about 0.1 eV.", "The formation energy is relative to bcc Ta, fcc Rh and α-Ga.", "Our list of phases has no other structure of this formula, so none was compared."], "values": {"formation_energy_eV_per_atom": -0.439, "energy_above_hull_meV_per_atom": 44, "cohesive_energy_eV_per_atom": 5.42, "band_gap_eV": 0.0, "states_at_fermi_level_per_eV_per_atom": 0.51, "unenhanced_sommerfeld_coefficient_mJ_per_K2_per_mol_of_atoms": 1.19, "density_g_per_cm3": 12.38, "volume_Å3_per_atom": 15.07, "magnetic_order": "none", "formation_energy_with_spin_orbit_eV_per_atom": -0.44, "band_gap_with_spin_orbit_eV": 0.0, "states_at_fermi_level_with_spin_orbit_per_eV_per_atom": 0.5, "dimensions_of_bonding": 3, "is_polar": false, "nearest_neighbours_Å": {"Ga–Ga": 2.48, "Rh–Ga": 2.51, "Ta–Ta": 2.86}, "neighbours": {"Ta": "4 Ta (1 at 2.86 and 3 at 3.16 Å), 9 Ga at 2.93 Å and 3 Rh at 3.01 Å", "Rh": "6 Ga at 2.51 Å and 6 Ta at 3.01 Å [icosahedron]", "Ga": "4 Ga (2 at 2.48 and 2 at 2.63 Å), 2 Rh at 2.51 Å and 6 Ta at 2.93 Å [icosahedron]"}, "shortest_distances_of_other_pairs_Å": {"Rh–Rh": 3.98}, "lowest_mixture_of_other_formulas": [{"formula": "Ta3Ga2", "space_group": "P4/mbm", "share_of_atoms": 0.556, "formation_energy_eV_per_atom": -0.364, "structure_is_from": "the Materials Project"}, {"formula": "Rh3Ga5", "space_group": "P-1", "share_of_atoms": 0.444, "formation_energy_eV_per_atom": -0.633, "structure_is_from": "the Materials Project"}], "energy_above_that_mixture_meV_per_atom": 44}, "structure": {"cell": {"a": 5.119, "c": 7.969}, "sites": [["Ta", "4f", "1/3", "2/3", 0.0703], ["Rh", "2a", 0, 0, 0], ["Ga", "6h", 0.8285, 0.657, 0.25]], "relaxed_in": "r²SCAN", "before_relaxation": {"source": "a calculated one from the Alexandria database", "space_group": "P6_3/mmc", "cell": {"a": 5.169, "c": 8.017}, "sites": [["Ta", "4f", "1/3", "2/3", 0.0707], ["Rh", "2a", 0, 0, 0], ["Ga", "6h", 0.8283, 0.6566, 0.25]]}}, "notes_on_the_results": {"notes": ["No lower state came from starting with parallel or opposed spins."]}, "run_times": {"relaxation_and_ground_state": ["The learned potential PET-MAD, first guess at the structure, which DFT may not use (12 atoms): 11 s on 4 vCPUs (AMD EPYC).", "r²SCAN single point, 9 runs (12 atoms): from 9 s (245 k-points, light settings) to 22 s (245 k-points, spin-polarised, light settings) on 4 vCPUs (Intel Xeon), summing to 2.3 min.", "r²SCAN single point, 3 runs (24 atoms, spin-polarised, light settings): from 17 s (147 k-points) to 21 s (120 k-points) on 16 vCPUs (AMD EPYC), summing to 57 s.", "r²SCAN relaxation (12 atoms, 320 k-points, 6 steps): 9 s on 16 vCPUs (Intel Xeon).", "r²SCAN single point with band energies (12 atoms, 320 k-points, bands at 129 k-points): 11 s on 16 vCPUs (AMD EPYC).", "r²SCAN single point with density of states (12 atoms, 144 k-points, 1,152-point k-mesh for the density of states): 34 s on 4 vCPUs (Intel Xeon).", "r²SCAN+SOC single point with density of states (12 atoms, 144 k-points, 1,152-point k-mesh for the density of states): 25 s on 16 vCPUs (AMD EPYC).", "Together these used 40 vCPU-minutes."]}}